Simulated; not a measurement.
{"subject": "Diffusion of Ru in place of Ti, with one Ti vacancy, along the Σ5 (210)[001] symmetric tilt boundary of TiN (rock salt)", "series": ["Vacancies, alone or with a guest, diffusing along the Σ5 (210)[001] symmetric tilt boundary of TiN (rock salt), in which the moving element changes", "Diffusion of Ru in place of Ti, with one Ti vacancy, along grain boundaries of TiN (rock salt), in which the boundary changes"], "method": "Plane-wave PAW r²SCAN, at a cutoff of 510 eV, with no spin–orbit coupling, zero-point energy, tunnelling or entropy. The periodic cell has 208 sites and one defect, 8.5 Å from its images. Its size is fixed, as are the atoms at its second boundary, 13.3 Å away. The perfect crystal's cell has 128 sites, and meshes that are about as dense. A learned potential proposed the defect's forms and the hops between them, some of several atoms at once, within about 4.5 Å of the boundary. An optimiser of ours then relaxed on r²SCAN's forces the forms that might be lowest, and the forms and saddles of the lowest routes, aiming at 0.03 eV/Å, on 5 k-points and with a Gaussian smearing of 0.25 eV. Those runs had no spin. It passed by those of the host's hops that the potential, corrected by the case's DFT results, put about 0.3 eV or more under their route's top. Hops in which atoms pass from site to site in a ring round the cell were left out. Each relaxed hop was traced from end to end, in steps that move no atom by more than about 1 Å, so a short one may have no points but its ends and its top. No frequencies were calculated. Each energy is a single point on 28 k-points, with a search for lower electronic states, extrapolated from a smearing of 0.15 eV. There the program solves a few k-points and interpolates to the rest, and the search's trials take a coarser mesh. The other methods are such single points on r²SCAN's deciding structures, on 28 k-points, scaled to their own volume of TiN: PBEsol (480 eV, lengths × 0.9931) and RPBE (480 eV, lengths × 1.01). Lengths, charges and moments are r²SCAN's. A route is a chain of hops that carries Ru on without end, at least partly along the named direction, and its migration barrier is its highest point over that defect's lowest form. A guest and its vacancy or extra atom travel together, within about half the cell's width, so routes on which they part are left out. Of the host's atoms only Ti was sent from site to site, so forms and routes with antisites weren't sought, though any that turned up count. They could raise or lower the barrier. Each migration barrier counts from the lowest state in its own cell, so where the boundary binds the mover it can have a higher one than the crystal and still carry more.", "known_errors": "In random cases without a gap, a second search, twice as hard and on another potential, changed the easiest direction's value by 0.03 eV on average (2% of the mean value), and by over 0.1 eV in 4 of 32, and the other direction's by 0.02 eV on average (1% of the mean value), and by over 0.1 eV in 3 of 32. In tests, mostly of metals' grain boundaries, a new search in a cell of about twice the area changed the easiest direction's value by 0.15 eV on average (8% of the mean value), and by over 0.1 eV in 7 of 12, and the other direction's by 0.13 eV on average (6% of the mean value), and by over 0.1 eV in 3 of 11. One ordered boundary or interface at 0 K isn't a real one, which is more disordered and has many routes.", "lab_check": "Too few measurements could be compared to pass or fail our migration barriers in conducting compounds. The mean error of r²SCAN was 1.56 eV for 3 loosely measured activation energies of guests in films of TiN (205% of their size, with all of ours too high). Such measurements disagree widely, and a film may have open gaps between its grains.", "clean_boundary": {"method": "r²SCAN", "crystal": "rock salt", "sigma": 5, "disorientation_deg": 36.87, "energy_J_m2": 1.81, "excess_volume_A": 0.96, "work_of_separation_J_m2": 2.73, "roomiest_hole_radius_A": 2.38, "roomiest_hole_radius_in_the_bulk_A": 1.83, "repeat_in_coincidence_cells": 1, "found_by": "A search of 659 trials on interatomic potentials, ranked by the learned PET-MAD, varied the grains' slide, the boundary's number of atoms and its repeat, at the crystal's composition. r²SCAN relaxed the lowest candidates, and this is the lowest of those that ended soundly, or the simplest that ties with it."}, "in_the_perfect_crystal": [{"defect": "Ru in place of Ti, with one Ti vacancy", "searched": {"PET-MAD": {"starts": 20, "forms": 5, "paths": 13}, "r²SCAN": {"forms": 4, "paths": 2}}, "forms": [{"form": "A", "Ru": {"neighbours_A": {"N": [2.12, 2.15, 2.15, 2.15, 2.15, 2.16]}, "next_atom_beyond_those_A": 2.96, "Voronoi_volume_A3": 9.9, "from_the_nearest_Ti_site_A": 0.02, "Bader_charge_e": 0.96}, "emptiest_Ti_site_before_it_was_emptied": {"neighbours_A": {"N": [2.12, 2.12, 2.12, 2.12, 2.12, 2.12]}, "next_atom_beyond_those_A": 2.99, "Voronoi_volume_A3": 9.5}, "nearest_atom_to_that_site_now_A": 2.13, "Ru_to_that_A": 4.25, "over_the_lowest_form_eV": {"r²SCAN": 0.0}}, {"form": "B", "Ru": {"neighbours_A": {"N": [2.12, 2.12, 2.14, 2.14, 2.2, 2.2]}, "next_atom_beyond_those_A": 2.89, "Voronoi_volume_A3": 9.9, "from_the_nearest_Ti_site_A": 0.09, "Bader_charge_e": 1.02}, "emptiest_Ti_site_before_it_was_emptied": {"neighbours_A": {"N": [2.12, 2.12, 2.12, 2.12, 2.12, 2.12]}, "next_atom_beyond_those_A": 2.99, "Voronoi_volume_A3": 9.5}, "nearest_atom_to_that_site_now_A": 2.17, "Ru_to_that_A": 2.9, "over_the_lowest_form_eV": {"r²SCAN": 0.28}}], "main_hops": [{"hop": 1, "between_forms": ["B", "B"], "atoms_that_move_A": [["Ru", 2.82]], "Ru_at_the_top": {"neighbours_A": {"N": [1.92, 1.92, 2.22, 2.22], "Ti": [2.4, 2.4]}, "next_atom_beyond_those_A": 2.85, "Voronoi_volume_A3": 11.3, "Bader_charge_e": 0.75, "moment_muB": 0.69}, "top_over_its_two_ends_eV": {"r²SCAN": [2.74, 2.74]}, "top_over_the_lowest_form_eV": {"r²SCAN": 3.02}}, {"hop": 2, "between_forms": ["B", "B"], "atoms_that_move_A": [["Ti", 2.82]], "Ti_at_the_top": {"neighbours_A": {"N": [1.86, 1.87, 2.09, 2.09]}, "next_atom_beyond_those_A": 2.42, "Voronoi_volume_A3": 10.7, "Bader_charge_e": 1.86}, "top_over_its_two_ends_eV": {"r²SCAN": [3.35, 3.35]}, "top_over_the_lowest_form_eV": {"r²SCAN": 3.64}}], "lowest_route_in_any_direction": {"hops_in_a_repeat": 4, "repeat_A": 3.0, "highest_hop": 2, "migration_barrier_eV": {"r²SCAN": 3.64, "PBEsol": 3.73, "RPBE": 3.28}}}], "at_the_boundary": [{"defect": "Ru in place of Ti, with one Ti vacancy", "searched": {"PET-MAD": {"starts": 96, "forms": 115, "paths": 1061}, "r²SCAN": {"forms": 17, "paths": 15, "further_tops_looked_at": 12}}, "forms": [{"form": "A", "Ru": {"height_A": 1.97, "neighbours_A": {"N": [2.12, 2.13, 2.13, 2.16, 2.18]}, "next_atom_beyond_those_A": 2.83, "Voronoi_volume_A3": 12.8, "from_the_nearest_Ti_site_A": 0.08, "Bader_charge_e": 0.57}, "emptiest_Ti_site_before_it_was_emptied": {"height_A": 2.05, "neighbours_A": {"N": [1.96, 2.07, 2.09, 2.12, 2.12]}, "next_atom_beyond_those_A": 2.89, "Voronoi_volume_A3": 11.9}, "nearest_atom_to_that_site_now_A": 2.07, "Ru_to_that_A": 4.23, "over_the_lowest_form_eV": {"r²SCAN": 0.0}}, {"form": "B", "Ru": {"height_A": 1.97, "neighbours_A": {"N": [2.07, 2.11, 2.17, 2.19, 2.25]}, "next_atom_beyond_those_A": 2.75, "Voronoi_volume_A3": 12.9, "from_the_nearest_Ti_site_A": 0.16, "Bader_charge_e": 0.62}, "emptiest_Ti_site_before_it_was_emptied": {"height_A": 1.01, "neighbours_A": {"N": [1.94, 2.0, 2.1, 2.12, 2.12]}, "next_atom_beyond_those_A": 2.9, "Voronoi_volume_A3": 11.3}, "nearest_atom_to_that_site_now_A": 1.98, "Ru_to_that_A": 2.85, "over_the_lowest_form_eV": {"r²SCAN": 1.24}}, {"form": "C", "Ru": {"height_A": 1.98, "neighbours_A": {"N": [2.09, 2.14, 2.15, 2.16, 2.23]}, "next_atom_beyond_those_A": 2.82, "Voronoi_volume_A3": 12.8, "from_the_nearest_Ti_site_A": 0.14, "Bader_charge_e": 0.58}, "emptiest_Ti_site_before_it_was_emptied": {"height_A": 1.01, "neighbours_A": {"N": [1.94, 2.0, 2.1, 2.12, 2.12]}, "next_atom_beyond_those_A": 2.9, "Voronoi_volume_A3": 11.3}, "nearest_atom_to_that_site_now_A": 2.06, "Ru_to_that_A": 3.5, "over_the_lowest_form_eV": {"r²SCAN": 1.57}}, {"form": "D", "Ru": {"height_A": 0.83, "neighbours_A": {"N": [1.96, 2.04, 2.15, 2.18, 2.39]}, "next_atom_beyond_those_A": 2.72, "Voronoi_volume_A3": 12.4, "from_the_nearest_Ti_site_A": 0.27, "Bader_charge_e": 0.71}, "emptiest_Ti_site_before_it_was_emptied": {"height_A": 1.01, "neighbours_A": {"N": [1.94, 2.0, 2.1, 2.12, 2.12]}, "next_atom_beyond_those_A": 2.9, "Voronoi_volume_A3": 11.3}, "nearest_atom_to_that_site_now_A": 1.99, "Ru_to_that_A": 2.82, "over_the_lowest_form_eV": {"r²SCAN": 1.71}}, {"form": "E", "Ru": {"height_A": 0.21, "neighbours_A": {"N": [1.95, 2.19, 2.43, 2.51], "Ti": [2.36, 2.5]}, "next_atom_beyond_those_A": 3.21, "Voronoi_volume_A3": 15.4, "from_the_nearest_Ti_site_A": 1.97, "Bader_charge_e": 0.25}, "emptiest_Ti_site_before_it_was_emptied": {"height_A": 2.05, "neighbours_A": {"N": [1.96, 2.07, 2.09, 2.12, 2.12]}, "next_atom_beyond_those_A": 2.89, "Voronoi_volume_A3": 11.9}, "nearest_atom_to_that_site_now_A": 2.03, "Ru_to_that_A": 2.3, "over_the_lowest_form_eV": {"r²SCAN": 2.14}}, {"form": "F", "Ru": {"height_A": 1.04, "neighbours_A": {"N": [2.04, 2.06, 2.07]}, "next_atom_beyond_those_A": 2.33, "Voronoi_volume_A3": 12.4, "from_the_nearest_Ti_site_A": 0.54, "Bader_charge_e": 0.49}, "emptiest_Ti_site_before_it_was_emptied": {"height_A": 2.05, "neighbours_A": {"N": [1.96, 2.07, 2.09, 2.12, 2.12]}, "next_atom_beyond_those_A": 2.89, "Voronoi_volume_A3": 11.9}, "nearest_atom_to_that_site_now_A": 2.02, "Ru_to_that_A": 3.33, "host_atoms_well_off_their_sites": 1, "over_the_lowest_form_eV": {"r²SCAN": 3.05}}], "main_hops": [{"hop": 1, "between_forms": ["E", "B"], "atoms_that_move_A": [["Ru", 2.18]], "Ru_at_the_top": {"height_A": 1.01, "neighbours_A": {"N": [1.85, 2.03]}, "next_atom_beyond_those_A": 2.66, "Voronoi_volume_A3": 15.1, "Bader_charge_e": 0.45, "moment_muB": 1.02}, "top_over_its_two_ends_eV": {"r²SCAN": [0.54, 1.44]}, "top_over_the_lowest_form_eV": {"r²SCAN": 2.68}}, {"hop": 2, "between_forms": ["B", "C"], "atoms_that_move_A": [["Ti", 2.63]], "Ti_at_the_top": {"height_A": 0.34, "neighbours_A": {"N": [1.87, 1.89, 1.99]}, "next_atom_beyond_those_A": 2.52, "Voronoi_volume_A3": 13.5, "Bader_charge_e": 1.8, "moment_muB": 0.22}, "top_over_its_two_ends_eV": {"r²SCAN": [1.71, 1.38]}, "top_over_the_lowest_form_eV": {"r²SCAN": 2.95}}, {"hop": 3, "between_forms": ["D", "D"], "atoms_that_move_A": [["Ru", 2.7]], "Ru_at_the_top": {"height_A": 0.0, "neighbours_A": {"N": [2.17, 2.17, 2.19, 2.19], "Ti": [2.38, 2.38]}, "next_atom_beyond_those_A": 3.51, "Voronoi_volume_A3": 14.0, "Bader_charge_e": 0.28}, "top_over_its_two_ends_eV": {"r²SCAN": [1.25, 1.25]}, "top_over_the_lowest_form_eV": {"r²SCAN": 2.97}}, {"hop": 4, "between_forms": ["F", "D"], "atoms_that_move_A": [["Ti", 2.02]], "Ti_at_the_top": {"height_A": 0.38, "neighbours_A": {"N": [1.86, 2.13, 2.16]}, "next_atom_beyond_those_A": 2.62, "Voronoi_volume_A3": 14.6, "Bader_charge_e": 1.64, "moment_muB": 0.53}, "top_over_its_two_ends_eV": {"r²SCAN": [0.44, 1.78]}, "top_over_the_lowest_form_eV": {"r²SCAN": 3.49}}], "lowest_route_along_[001]": {"hops_in_a_repeat": 10, "repeat_A": {"[001]": 4.23, "[1-20]": 0.0}, "highest_hop": 2, "migration_barrier_eV": {"r²SCAN": 2.95, "PBEsol": 3.09, "RPBE": 2.76}}, "lowest_route_along_[1-20]": {"hops_in_a_repeat": 12, "repeat_A": {"[001]": 2.12, "[1-20]": 4.73}, "highest_hop": 4, "migration_barrier_eV": {"r²SCAN": 3.49, "PBEsol": 3.45, "RPBE": 3.34}}}], "result": {"in the perfect crystal": {"migration_barrier_eV": {"r²SCAN": 3.64, "PBEsol": 3.73, "RPBE": 3.28}}, "along [001]": {"migration_barrier_eV": {"r²SCAN": 2.95, "PBEsol": 3.09, "RPBE": 2.76}}, "along [1-20]": {"migration_barrier_eV": {"r²SCAN": 3.49, "PBEsol": 3.45, "RPBE": 3.34}}, "segregation_energy_eV_negative_if_bound": {"r²SCAN": -1.35, "PBEsol": -1.4, "RPBE": -1.36}, "easiest_top_over_the_lowest_state_in_the_perfect_crystal_eV": {"r²SCAN": 1.6, "PBEsol": 1.69, "RPBE": 1.4}, "easiest_direction_less_the_perfect_crystal_eV": {"r²SCAN": -0.69, "PBEsol": -0.64, "RPBE": -0.51}, "agreement": "The methods agree on the sign. In r²SCAN, PBEsol and RPBE the migration barrier is lower along the boundary. They span 0.18 eV, or 26% of the largest.", "with_the_segregation_energy_counted": {"about": "That difference plus the segregation energy is the change in the activation energy of the flux that this defect carries, while it's dilute and in equilibrium with the perfect crystal. A strongly bound one soon fills its sites, and then gains less. Another defect may carry more.", "easiest_direction_less_the_perfect_crystal_eV": {"r²SCAN": -2.04, "PBEsol": -2.04, "RPBE": -1.88}, "agreement": "The methods agree on the sign. In r²SCAN, PBEsol and RPBE that flux has a lower activation energy along the boundary. They span 0.16 eV, or 8% of the largest."}, "log10_rates": {"about": "The common logarithm of (kT/h) exp(−E/kT), per second, with that migration barrier as E. The prefactor is assumed, and entropies and correlation are left out, so it may be off by a few powers of ten. It's for a defect that is already there.", "at_100_C": {"easiest direction": {"r²SCAN": -27.0, "PBEsol": -28.8, "RPBE": -24.4, "spread": 4.4}, "perfect crystal": {"r²SCAN": -36.3, "PBEsol": -37.5, "RPBE": -31.4, "spread": 6.1}}, "at_400_C": {"easiest direction": {"r²SCAN": -8.9, "PBEsol": -10.0, "RPBE": -7.5, "spread": 2.5}, "perfect crystal": {"r²SCAN": -14.1, "PBEsol": -14.8, "RPBE": -11.4, "spread": 3.4}}}}, "structures": {"of": "Ru in place of Ti, with one Ti vacancy, at the boundary, relaxed in r²SCAN", "cell_A": [[8.4644, 0.0, 0.0], [0.0, 9.4634, 0.0], [0.0, 0.0, 26.5286]], "boundary_at_z_A": 13.26, "symbols": "N N N N N N N N N N N N N N N N Ti Ti Ti Ti Ti Ti Ti Ti N N N N N N N N N N N N N N N N N N N N N N N N N N N N N N N N N N N N N N N N N N N N N N N N N N N N N N N N N N N N N N N N N N N N N N N N N N N N N N N N N N N N N N N N Ti Ti Ti Ti Ti Ti Ti Ti Ti Ti Ti Ti Ti Ti Ti Ti Ti Ti Ti Ti Ti Ti Ti Ti Ti Ti Ti Ti Ti Ti Ti Ti Ti Ti Ti Ti Ti Ti Ti Ti Ti Ti Ti Ti Ti Ti Ti Ti Ti Ti Ti Ti Ti Ti Ti Ti Ti Ti Ti Ti Ti Ti Ti Ti Ti Ti Ti Ti Ti Ti Ti Ti Ti Ti Ti Ti Ti Ti Ti Ti Ti Ti Ti Ti Ti Ti Ti Ti Ti Ti Ti Ti Ti Ti Ru", "lowest_form_A": [[0.0, 4.19, 0.98], [2.12, 2.37, 1.88], [0.0, 2.37, 24.65], [2.12, 4.19, 25.55], [4.23, 4.19, 0.98], [6.35, 2.37, 1.88], [4.23, 2.37, 24.65], [6.35, 4.19, 25.55], [2.12, 8.93, 0.98], [4.23, 7.1, 1.88], [2.12, 7.1, 24.65], [4.23, 8.93, 25.55], [6.35, 8.93, 0.98], [8.46, 7.1, 1.88], [6.35, 7.1, 24.65], [8.46, 8.93, 25.55], [2.12, 4.11, 1.01], [0.0, 4.11, 25.52], [6.35, 4.11, 1.01], [4.23, 4.11, 25.52], [4.23, 8.84, 1.01], [2.12, 8.84, 25.52], [8.46, 8.84, 1.01], [6.35, 8.84, 25.52], [0.0, 0.46, 2.81], [-0.0, 3.31, 3.79], [2.12, 1.41, 4.73], [2.12, 4.24, 5.73], [-0.0, 2.34, 6.65], [2.12, 0.46, 7.55], [2.11, 3.28, 8.58], [-0.0, 1.31, 9.37], [-0.0, 4.28, 10.45], [2.13, 2.33, 11.36], [-0.0, 0.43, 12.3], [2.11, 0.62, 14.26], [-0.0, 2.41, 15.19], [2.12, 4.3, 16.08], [2.12, 1.44, 17.05], [-0.0, 3.34, 18.0], [-0.0, 0.5, 18.98], [2.12, 2.39, 19.9], [0.0, 4.28, 20.81], [-0.0, 1.44, 21.8], [2.12, 3.34, 22.74], [2.12, 0.48, 23.72], [4.23, 0.46, 2.81], [4.23, 3.32, 3.8], [6.35, 1.41, 4.73], [6.35, 4.24, 5.73], [4.23, 2.34, 6.65], [6.34, 0.46, 7.55], [6.35, 3.28, 8.58], [4.23, 1.34, 9.39], [4.23, 4.3, 10.45], [6.33, 2.33, 11.36], [4.23, 0.39, 12.35], [6.35, 0.62, 14.26], [4.23, 2.4, 15.15], [6.34, 4.3, 16.08], [6.35, 1.44, 17.05], [4.23, 3.34, 17.99], [4.23, 0.5, 18.98], [6.35, 2.39, 19.9], [4.23, 4.28, 20.81], [4.23, 1.44, 21.8], [6.35, 3.34, 22.74], [6.35, 0.48, 23.72], [2.12, 5.19, 2.81], [2.12, 8.04, 3.78], [4.23, 6.14, 4.72], [4.23, 8.96, 5.69], [2.12, 7.07, 6.63], [4.23, 5.16, 7.57], [4.23, 8.04, 8.53], [2.12, 6.13, 9.48], [2.11, 8.99, 10.48], [4.23, 7.07, 11.34], [2.12, 5.27, 12.28], [4.23, 5.31, 14.24], [2.12, 7.13, 15.13], [4.23, 9.03, 16.07], [4.23, 6.18, 17.05], [2.11, 8.07, 17.98], [2.11, 5.23, 18.98], [4.23, 7.12, 19.89], [2.12, 9.01, 20.81], [2.12, 6.17, 21.8], [4.23, 8.07, 22.74], [4.23, 5.21, 23.72], [6.35, 5.19, 2.81], [6.35, 8.04, 3.78], [8.46, 6.14, 4.72], [8.46, 8.97, 5.7], [6.35, 7.07, 6.63], [8.46, 5.16, 7.57], [8.46, 8.01, 8.52], [6.34, 6.13, 9.48], [6.35, 8.99, 10.48], [8.46, 7.06, 11.35], [6.34, 5.27, 12.28], [8.46, 5.3, 14.25], [6.34, 7.13, 15.13], [8.46, 9.04, 16.04], [8.46, 6.18, 17.05], [6.35, 8.07, 17.98], [6.35, 5.23, 18.98], [8.46, 7.12, 19.89], [6.35, 9.01, 20.81], [6.35, 6.17, 21.8], [8.46, 8.07, 22.74], [8.46, 5.21, 23.72], [0.0, 2.42, 2.05], [2.12, 0.56, 2.75], [2.12, 3.32, 3.82], [-0.0, 1.38, 4.74], [-0.0, 4.23, 5.68], [2.12, 2.35, 6.66], [-0.0, 0.4, 7.54], [0.0, 3.26, 8.61], [2.14, 1.39, 9.49], [2.15, 4.07, 10.56], [2.16, 0.66, 12.24], [-0.0, 0.71, 14.25], [2.12, 2.36, 15.32], [-0.0, 4.22, 16.05], [-0.0, 1.42, 17.09], [2.12, 3.38, 18.01], [2.12, 0.51, 18.92], [-0.0, 2.39, 19.9], [2.12, 4.27, 20.86], [2.12, 1.4, 21.78], [-0.0, 3.36, 22.71], [-0.0, 0.57, 23.76], [2.12, 2.43, 24.48], [4.23, 2.42, 2.04], [6.35, 0.56, 2.75], [6.35, 3.32, 3.82], [4.23, 1.38, 4.74], [4.23, 4.23, 5.69], [6.34, 2.35, 6.66], [4.23, 0.42, 7.55], [4.23, 3.28, 8.62], [6.32, 1.39, 9.49], [6.31, 4.07, 10.56], [6.3, 0.66, 12.24], [4.23, 0.66, 14.27], [6.34, 2.36, 15.32], [4.23, 4.21, 16.03], [4.23, 1.42, 17.09], [6.35, 3.38, 18.01], [6.35, 0.51, 18.92], [4.23, 2.39, 19.9], [6.35, 4.27, 20.86], [6.35, 1.4, 21.78], [4.23, 3.36, 22.71], [4.23, 0.57, 23.76], [6.35, 2.43, 24.48], [2.12, 7.14, 2.03], [4.23, 5.29, 2.77], [4.23, 8.06, 3.83], [2.12, 6.08, 4.74], [2.12, 8.97, 5.65], [4.23, 7.06, 6.62], [2.11, 5.19, 7.63], [2.13, 8.06, 8.51], [4.23, 6.16, 9.4], [4.23, 9.01, 10.54], [2.09, 7.03, 11.2], [4.23, 5.33, 12.2], [2.12, 5.38, 14.28], [4.23, 7.08, 15.3], [2.11, 8.94, 16.02], [2.11, 6.16, 17.08], [4.23, 8.11, 18.0], [4.23, 5.25, 18.92], [2.12, 7.12, 19.89], [4.23, 9.0, 20.86], [4.23, 6.14, 21.78], [2.12, 8.09, 22.71], [2.12, 5.3, 23.75], [4.23, 7.16, 24.48], [6.35, 7.14, 2.03], [8.46, 5.29, 2.77], [8.46, 8.07, 3.84], [6.35, 6.08, 4.74], [6.34, 8.97, 5.65], [8.46, 7.07, 6.61], [6.35, 5.19, 7.63], [6.34, 8.06, 8.51], [8.46, 6.15, 9.41], [8.46, 9.0, 10.52], [6.37, 7.03, 11.2], [8.46, 5.29, 12.25], [6.34, 5.38, 14.28], [8.46, 7.08, 15.3], [6.35, 8.94, 16.02], [6.35, 6.16, 17.08], [8.46, 8.11, 18.0], [8.46, 5.25, 18.92], [6.35, 7.12, 19.89], [8.46, 9.0, 20.86], [8.46, 6.14, 21.78], [6.35, 8.09, 22.71], [6.35, 5.3, 23.75], [8.46, 7.16, 24.48], [-0.0, 2.34, 11.29]], "top_of_the_easiest_route_A": [[0.0, 4.19, 0.98], [2.12, 2.37, 1.88], [0.0, 2.37, 24.65], [2.12, 4.19, 25.55], [4.23, 4.19, 0.98], [6.35, 2.37, 1.88], [4.23, 2.37, 24.65], [6.35, 4.19, 25.55], [2.12, 8.93, 0.98], [4.23, 7.1, 1.88], [2.12, 7.1, 24.65], [4.23, 8.93, 25.55], [6.35, 8.93, 0.98], [8.46, 7.1, 1.88], [6.35, 7.1, 24.65], [8.46, 8.93, 25.55], [2.12, 4.11, 1.01], [0.0, 4.11, 25.52], [6.35, 4.11, 1.01], [4.23, 4.11, 25.52], [4.23, 8.84, 1.01], [2.12, 8.84, 25.52], [8.46, 8.84, 1.01], [6.35, 8.84, 25.52], [-0.0, 0.47, 2.8], [-0.01, 3.32, 3.79], [2.11, 1.43, 4.72], [2.1, 4.26, 5.72], [-0.02, 2.37, 6.64], [2.1, 0.48, 7.56], [2.09, 3.31, 8.56], [-0.03, 1.34, 9.35], [-0.02, 4.37, 10.39], [2.08, 2.42, 11.34], [-0.1, 0.54, 12.2], [2.22, 0.54, 14.36], [0.05, 2.39, 15.2], [2.14, 4.28, 16.08], [2.13, 1.4, 17.09], [0.02, 3.31, 18.0], [0.01, 0.47, 18.97], [2.13, 2.36, 19.91], [0.01, 4.26, 20.81], [0.01, 1.42, 21.8], [2.12, 3.32, 22.74], [2.12, 0.47, 23.72], [4.23, 0.48, 2.81], [4.22, 3.33, 3.79], [6.34, 1.43, 4.73], [6.34, 4.26, 5.72], [4.22, 2.37, 6.64], [6.33, 0.49, 7.56], [6.33, 3.31, 8.56], [4.2, 1.42, 9.5], [4.21, 4.28, 10.48], [6.23, 2.42, 11.39], [4.31, 0.61, 12.28], [6.25, 0.57, 14.27], [4.26, 2.38, 15.18], [6.38, 4.25, 16.05], [6.38, 1.41, 17.03], [4.26, 3.31, 18.0], [4.25, 0.47, 18.98], [6.36, 2.36, 19.89], [4.24, 4.26, 20.81], [4.24, 1.42, 21.8], [6.35, 3.32, 22.74], [6.35, 0.47, 23.72], [2.11, 5.2, 2.81], [2.11, 8.05, 3.78], [4.22, 6.16, 4.73], [4.22, 9.0, 5.72], [2.1, 7.09, 6.6], [4.22, 5.21, 7.55], [4.21, 8.06, 8.54], [2.1, 6.16, 9.47], [2.09, 8.99, 10.41], [4.21, 7.13, 11.38], [2.11, 5.32, 12.28], [4.24, 5.3, 14.24], [2.12, 7.1, 15.16], [4.25, 9.01, 16.06], [4.25, 6.15, 17.05], [2.13, 8.04, 18.02], [2.13, 5.2, 18.99], [4.24, 7.09, 19.9], [2.13, 8.99, 20.82], [2.12, 6.15, 21.81], [4.24, 8.06, 22.74], [4.24, 5.2, 23.72], [6.34, 5.2, 2.81], [6.34, 8.05, 3.78], [8.45, 6.15, 4.72], [8.45, 8.98, 5.68], [6.33, 7.1, 6.62], [8.45, 5.19, 7.55], [8.44, 8.05, 8.51], [6.33, 6.16, 9.48], [6.34, 9.04, 10.49], [8.45, 7.11, 11.36], [6.34, 5.32, 12.28], [8.47, 5.31, 14.25], [6.37, 7.11, 15.15], [8.48, 8.95, 16.15], [8.48, 6.16, 17.06], [6.36, 8.04, 17.99], [6.36, 5.2, 18.98], [8.48, 7.09, 19.93], [6.36, 8.99, 20.81], [6.35, 6.15, 21.8], [8.47, 8.06, 22.75], [8.47, 5.2, 23.72], [-0.0, 2.42, 2.05], [2.11, 0.56, 2.75], [2.11, 3.34, 3.82], [-0.01, 1.39, 4.74], [-0.01, 4.25, 5.65], [2.1, 2.38, 6.64], [-0.02, 0.43, 7.51], [0.0, 3.31, 8.55], [2.04, 1.35, 9.49], [2.09, 4.27, 10.47], [1.37, 1.44, 12.92], [2.1, 2.37, 15.38], [0.02, 4.23, 16.04], [0.03, 1.33, 17.02], [2.12, 3.34, 18.02], [2.13, 0.49, 18.93], [0.01, 2.36, 19.9], [2.12, 4.24, 20.86], [2.13, 1.38, 21.78], [0.0, 3.34, 22.71], [0.0, 0.57, 23.76], [2.12, 2.42, 24.48], [4.23, 2.42, 2.05], [6.34, 0.57, 2.76], [6.34, 3.34, 3.82], [4.22, 1.39, 4.75], [4.22, 4.25, 5.68], [6.33, 2.38, 6.64], [4.21, 0.49, 7.6], [4.19, 3.34, 8.54], [6.38, 1.4, 9.47], [6.33, 4.22, 10.5], [4.16, 2.29, 11.25], [6.39, 0.71, 12.33], [4.21, 0.69, 14.25], [6.5, 2.29, 15.27], [4.26, 4.2, 16.04], [4.26, 1.38, 17.08], [6.38, 3.33, 17.99], [6.37, 0.49, 18.92], [4.25, 2.36, 19.89], [6.36, 4.24, 20.86], [6.35, 1.38, 21.78], [4.24, 3.34, 22.71], [4.24, 0.57, 23.76], [6.35, 2.42, 24.48], [2.12, 7.15, 2.03], [4.23, 5.3, 2.77], [4.23, 8.08, 3.82], [2.11, 6.11, 4.74], [2.11, 8.99, 5.67], [4.22, 7.1, 6.62], [2.09, 5.23, 7.61], [2.11, 8.05, 8.48], [4.21, 6.16, 9.43], [4.18, 8.97, 10.52], [2.07, 7.12, 11.19], [4.21, 5.4, 12.25], [2.11, 5.36, 14.26], [4.24, 7.07, 15.32], [2.1, 8.96, 16.03], [2.13, 6.12, 17.09], [4.25, 8.07, 18.02], [4.25, 5.22, 18.92], [2.13, 7.1, 19.92], [4.24, 8.98, 20.86], [4.24, 6.11, 21.78], [2.12, 8.07, 22.72], [2.12, 5.3, 23.76], [4.23, 7.15, 24.49], [6.34, 7.15, 2.04], [8.46, 5.29, 2.77], [8.46, 8.07, 3.83], [6.33, 6.11, 4.74], [6.32, 8.99, 5.66], [8.45, 7.1, 6.6], [6.34, 5.22, 7.62], [6.32, 8.08, 8.52], [8.44, 6.2, 9.4], [8.48, 8.99, 10.5], [6.36, 7.09, 11.21], [8.46, 5.32, 12.25], [6.37, 5.38, 14.28], [8.49, 7.11, 15.34], [6.41, 8.96, 16.0], [6.36, 6.13, 17.08], [8.48, 8.04, 18.07], [8.48, 5.23, 18.93], [6.35, 7.1, 19.91], [8.48, 8.97, 20.86], [8.47, 6.12, 21.78], [6.35, 8.08, 22.72], [6.35, 5.3, 23.76], [8.47, 7.15, 24.49], [-0.15, 2.47, 11.2]]}, "run_times": ["search for forms and paths on the learned potential PET-MAD (207 atoms): 11,128 s on 16 vCPUs (AMD EPYC).", "r²SCAN relaxations of forms, paths and saddles in the DFT code, 15 runs (207 atoms): 16 to 239 s each on one H100.", "force constants on the learned potential PET-MAD, from which DFT's optimiser starts, 12 runs (207 atoms): 44 to 261 s each on 8 vCPUs (AMD EPYC, Intel Xeon).", "search for forms and paths on the learned potential PET-MAD, 12 runs (127 to 207 atoms): 4 to 1,954 s each on 8 vCPUs (AMD EPYC, Intel Xeon).", "r²SCAN single point, with a search for lower electronic states, in the DFT code, 14 runs (127 to 207 atoms): 31 to 98 s each on one H100.", "PBEsol stresses of the perfect crystal, for its lattice, in the DFT code (2 atoms): 5 s on 16 vCPUs (AMD EPYC).", "PBEsol single point, with a search for lower electronic states, in the DFT code, 5 runs (127 to 207 atoms): 22 to 42 s each on one H100.", "RPBE stresses of the perfect crystal, for its lattice, in the DFT code (2 atoms): 5 s on 16 vCPUs (AMD EPYC).", "RPBE single point, with a search for lower electronic states, in the DFT code, 5 runs (127 to 207 atoms): 20 to 70 s each on one H100.", "r²SCAN single point, with a search for lower electronic states, in the DFT code, 2 runs (128 to 208 atoms): 316 to 851 s each on 16 vCPUs (AMD EPYC).", "PBEsol single point, with a search for lower electronic states, in the DFT code, 2 runs (128 to 208 atoms): 151 to 520 s each on 16 vCPUs (AMD EPYC).", "RPBE single point, with a search for lower electronic states, in the DFT code, 2 runs (128 to 208 atoms): 141 to 496 s each on 16 vCPUs (AMD EPYC).", "r²SCAN relaxations of forms, paths and saddles in the DFT code, 5 runs (127 atoms): 479 to 1,106 s each on 8 vCPUs (AMD EPYC 9755)."]}